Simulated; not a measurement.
{"formula": "CsBF4", "space_group": "Pnma", "property": "dielectric response", "method": {"name": "r²SCAN perturbation theory, at 0 K", "program": "dft", "known_error": "In our tests against measurements, in r²SCAN, electronic permittivities of main-group and closed-shell compounds were typically 4% too high (65 crystals), and static ones under 20 were 4% off (85, mostly measured at room temperature)."}, "notes": ["The indices and the reflectance, at normal incidence, hold well below the gap and above the vibrations, and the polarisability is by Clausius and Mossotti's relation. A single permittivity is a mean over directions, and the single index and the reflectance follow from the mean electronic permittivity. The principal indices are listed lowest first, and the birefringence is their spread.", "Tensors have x along a and y in the plane of a and b, and a Born tensor is that of the atom at its site's listed position, with a row for each direction of the field. An element's sites are numbered in the structure's order.", "The listed frequencies are harmonic, at Γ and transverse, with each degenerate set given once. Stability away from Γ wasn't calculated.", "The remaining notes are on the crystal's structure and ground state.", "The gap of a halide in r²SCAN is typically 25 to 35% too narrow, by our tests."], "caution": "Some of these results are doubtful; see the notes after them.", "structure": {"cell": {"a": 9.73, "b": 5.702, "c": 7.653}, "sites": [["Cs", "4c", 0.1967, 0.25, 0.1559], ["B", "4c", 0.0406, 0.25, 0.7047], ["F", "4c", 0.1237, 0.25, 0.556], ["F", "4c", 0.4013, 0.25, 0.8405], ["F", "8d", 0.0693, 0.0494, 0.806]], "relaxed_in": "r²SCAN", "starting_structure": "a measured one from the Crystallography Open Database"}, "values": {"static_permittivity": 4.76, "electronic_permittivity": 1.88, "ionic_permittivity": 2.88, "refractive_index": 1.37, "principal_refractive_indices": [1.37, 1.372, 1.376], "birefringence": 0.005, "reflectance_below_the_gap": 0.025, "electronic_polarisability_Å3_per_formula_unit": 5.77, "static_permittivity_tensor": [[4.68, 0, 0], [0, 5.38, 0], [0, 0, 4.24]], "electronic_permittivity_tensor": [[1.89, 0, 0], [0, 1.88, 0], [0, 0, 1.88]], "born_charges_e": [{"site": "Cs", "mean": 1.3, "tensor": [[1.35, 0, -0.03], [0, 1.26, 0], [-0.02, 0, 1.3]]}, {"site": "B", "mean": 2.3, "tensor": [[2.34, 0, 0.02], [0, 2.31, 0], [0, 0, 2.25]]}, {"site": "F1", "mean": -0.88, "tensor": [[-0.84, 0, 0.35], [0, -0.65, 0], [0.35, 0, -1.15]]}, {"site": "F2", "mean": -0.89, "tensor": [[-1.33, 0, 0.22], [0, -0.67, 0], [0.21, 0, -0.68]]}, {"site": "F3", "mean": -0.91, "tensor": [[-0.76, 0.1, -0.08], [0.1, -1.12, 0.27], [-0.07, 0.27, -0.86]]}], "infrared_active_frequencies_cm-1": [50, 54, 57, 61, 72, 81, 89, 99, 101, 113, 117, 349, 355, 357, 513, 514, 515, 523, 523, 765, 765, 1018, 1041, 1047, 1085, 1150], "permittivity_that_each_adds": [0.44, 0.75, 0.0, 0.0, 0.07, 0.0, 0.62, 0.3, 0.01, 0.38, 0.01, 0.0, 0.0, 0.0, 0.0, 0.01, 0.0, 0.01, 0.0, 0.0, 0.0, 0.1, 0.03, 0.09, 0.06, 0.0], "other_optical_frequencies_cm-1": [20, 40, 41, 42, 44, 45, 51, 57, 58, 75, 75, 84, 85, 86, 89, 89, 92, 93, 97, 99, 110, 111, 349, 349, 354, 355, 357, 514, 516, 517, 518, 518, 523, 526, 765, 766, 1018, 1033, 1034, 1052, 1074, 1078, 1091], "highest_polar_longitudinal_frequency_cm-1": 1154}, "measured": ["Measured: refractive index 1.36 (barite type, at 589 nm, single value).", "Measured: refractive index 1.36 (orthorhombic, at 589 nm, approximate, same for all three axes).", "Measured: refractive index 1.36 (at 589 nm)."], "ground_state": {"method": "r²SCAN", "program": "dft", "energy_above_hull_meV_per_atom": 0, "magnetic_order": "none"}, "notes_on_the_results": {"notes": ["Of the 2.88 that the ions add to the mean permittivity, 0.75 comes from the vibration at 54 cm⁻¹ (kinetic energy 78% F and 18% Cs), 0.62 from that at 89 cm⁻¹ (52% F and 41% Cs) and 0.44 from that at 50 cm⁻¹ (83% F and 16% Cs). The polar vibrations' mean frequency, weighted by what each adds and taken over inverse squares, is 70 cm⁻¹.", "The lowest optical vibration's kinetic energy is 74% F and 21% Cs, and the highest one's 80% B and 20% F.", "The lowest vibration at Γ, at 20 cm⁻¹, is too near zero to tell whether the crystal would distort.", "The structure's symmetry forbids piezoelectricity.", "The remaining notes are on the crystal's structure and ground state.", "Learned potentials relaxed some other structures of this formula and put them higher, and DFT didn't calculate them, so one may still be lower."]}, "run_times": {"this_property": ["r²SCAN DFPT Γ-point phonons, permittivity and Born charges with their ground state (24 atoms, 24 k-points, further k-points of its own for the field's response): 32 s on 16 vCPUs (AMD EPYC)."]}}